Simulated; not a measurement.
{"formula": "Sr3NiInO6", "space_group": "C2/c", "property": "band gap", "method": {"name": "HSE06, without phonons or spin–orbit coupling", "program": "dft", "known_error": "In our tests on 44 magnetic insulators of 3d metals, HSE06 missed the measured gap, mostly an edge of absorption, by 0.7 eV on average, and was usually too wide."}, "notes": ["The least direct gap is taken within one spin.", "HSE06's band edges were sought on its k-mesh, at points where the ground state's bands lie at or near their edges, and where its own levels pointed to a narrower gap. So a place that symmetry doesn't fix is usually taken from those bands, and is only rough.", "HSE06 with spin–orbit coupling isn't set up here for magnets.", "Spin–orbit coupling, which is left out, may change this gap.", "Coordinates of k are in the reciprocal axes of the conventional cell.", "The remaining notes are on the crystal's structure and ground state.", "r²SCAN+U can choose the wrong magnetic order, or give one to a crystal that really has none."], "caution": "The crystal's structure or ground state is in some doubt; see the notes after the results.", "values": {"band_gap_eV": 2.29, "gap_type": "indirect", "valence_top_at": "near k = (0.8, 0, −0.5)", "conduction_bottom_at": "Γ", "least_direct_gap_eV": 2.45, "least_direct_gap_at": "near k = (0.16, 0, −0.48)", "band_gap_with_spin_orbit_eV": null, "sizes_of_the_largest_moments_within_atomic_spheres_μB": {"Ni": 0.89}}, "structure": {"cell": {"a": 9.063, "b": 9.616, "c": 6.85, "beta": 92.45}, "sites": [["Sr", "4e", 0, 0.1192, 0.25], ["Sr", "8f", 0.1865, 0.4333, 0.3794], ["Ni", "4c", 0.25, 0.25, 0], ["In", "4e", 0, 0.7446, 0.25], ["O", "8f", 0.0696, 0.3469, 0.0451], ["O", "8f", 0.1258, 0.0929, 0.9136], ["O", "8f", 0.2221, 0.3214, 0.7048]], "relaxed_in": "r²SCAN+U (U = 2.4 eV on Ni)", "starting_structure": "a calculated one from the Alexandria database"}, "ground_state": {"method": "r²SCAN+U", "program": "dft", "energy_above_hull_meV_per_atom": 0, "band_gap_eV": 0.83, "magnetic_order": "ferromagnetic", "kind_of_order_is_decided_in_this_method": false}, "notes_on_the_results": {"notes": ["Both edges belong to the majority spin.", "The remaining notes are on the crystal's structure and ground state.", "The magnetic order is undecided, since the lowest states are too close to rank with confidence.", "The gap depends on the order: in r²SCAN+U and on the same k-points, another state, with opposed spins and no net moment, has a gap that is 0.17 eV wider."]}, "run_times": {"this_property": ["HSE06 single point with band energies (22 atoms, 30 k-points, bands at 6 k-points, spin-polarised): 70 s on 16 vCPUs (AMD EPYC)."]}}